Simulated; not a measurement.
{"formula": "CaLa2N", "space_group": "R-3m", "property": "magnetic ground state among collinear orders", "method": {"name": "r²SCAN+rVV10", "program": "dft", "known_error": "On metals with no moment on V to Ni or in an f shell in our tests, it told rightly whether a magnet has a net moment or is an antiferromagnet in 4 of 7, gave moments to 7 of 18 that have no magnetic order, and made weak magnets' moments several times too large. Its competing phases and elements may have used any of our builds. Put on one zero, their energies agreed within 0.13 meV per atom in nine of ten, but about one magnetic run in fifty ended in another state."}, "notes": ["The moments are spins alone, and a site's is that within a sphere whose radius is about 0.4 of its atom's shortest bond.", "r²SCAN+rVV10 can give a metal moments that are too large, or that the real one lacks, and can choose the wrong order."], "caution": "Some of these results are doubtful; see the notes after them.", "values": {"magnetic_order": "antiferromagnetic", "kind_of_order_is_decided_in_this_method": true, "net_moment_μB_per_formula_unit": 0.0, "site_moments_μB": {"La": [0.13, -0.13]}, "list_of_orders": [{"order": "the ground state's order", "energy_meV_per_magnetic_atom": -17.9}, {"order": "parallel spins", "energy_meV_per_magnetic_atom": 0}, {"order": "no moments", "energy_meV_per_magnetic_atom": 34}]}, "structure": {"cell": {"a": 3.782, "c": 29.115}, "sites": [["Ca", "3a", 0, 0, 0], ["La", "6c", 0, 0, 0.2146], ["N", "3b", 0, 0, 0.5]], "relaxed_in": "r²SCAN+rVV10", "starting_structure": "a calculated one from the Alexandria database"}, "ground_state": {"method": "r²SCAN+rVV10", "program": "dft", "energy_above_hull_meV_per_atom": 46}, "notes_on_the_results": {"notes": ["By their coarse meshes of k-points, the list's energies can be several meV off.", "Another structure of this formula, one from Alexandria in space group P-3m1, lies 6 meV per atom below the crystal.", "Spins are parallel out to 6.55 Å, and opposed in all of the La–La pairs at 7.25 Å and in none at 7.56 Å. The spins form (001) layers 2.8 to 6.9 Å apart, two up and two down. The pairs that N bridges at over 140° are La–N–La at 5.18 Å (180°), all parallel.", "This is the lowest state found from seven collinear starts. The list's distances and energies, per La, are from rougher runs with fewer k-points, on the structure relaxed from parallel spins. With the two compared states relaxed and with the full k-points, this state lies 16.6 meV per La below parallel spins. Most of the moment lies outside the spheres of the atoms that count as magnetic, so these energies aren't couplings between those atoms' spins. The list leaves out further states, from −5.5 up."]}}